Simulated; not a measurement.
{"formula": "TaWGe", "space_group": "P-62m", "property": "electric field gradients and quadrupole couplings", "method": {"name": "r²SCAN", "program": "dft", "known_error": "In our tests on 74 crystals, 83 quadrupole couplings of various elements lay typically 10% from the measured ones, and within 25% four times in five, though small ones can be far off."}, "notes": ["The gradients are for atoms at rest. Vzz is the tensor's principal value of largest size. A coupling is the size of eQVzz/h, for the isotope's tabulated quadrupole moment Q (Stone, IAEA, INDC(NDS)-0833, 2021). A site's number counts its element's sites in the structure's order.", "Spin–orbit coupling is left out, which can move the gradients at and beside Ta and W. In our tests it moved some heavy elements' by next to nothing, and Bi's in Bi₂Se₃ by over half.", "We haven't compared a gradient at W with measurement, so the known error doesn't cover it."], "caution": "Some of these results are doubtful; see the notes after them.", "structure": {"cell": {"a": 7.053, "c": 3.327}, "sites": [["Ta", "3f", 0.3985, 0, 0], ["W", "3g", 0.7372, 0, 0.5], ["Ge", "1a", 0, 0, 0], ["Ge", "2d", "1/3", "2/3", 0.5]], "relaxed_in": "r²SCAN", "starting_structure": "a calculated one from the Open Quantum Materials Database"}, "values": {"sites": {"Ta": {"Vzz_1e21_V_per_m2": 20.6, "asymmetry": 0.65, "isotope": "181Ta", "quadrupole_coupling_size_MHz": 1581, "highest_NQR_line_MHz": 324}, "W": {"Vzz_1e21_V_per_m2": 7.94, "asymmetry": 0.37}, "Ge1": {"Vzz_1e21_V_per_m2": -2.57, "asymmetry": 0.0, "Vzz_axis": "along c", "isotope": "73Ge", "quadrupole_coupling_size_MHz": 12.2, "highest_NQR_line_MHz": 2.03}, "Ge2": {"Vzz_1e21_V_per_m2": 5.45, "asymmetry": 0.0, "Vzz_axis": "along c", "isotope": "73Ge", "quadrupole_coupling_size_MHz": 25.9, "highest_NQR_line_MHz": 4.31}}}, "ground_state": {"method": "r²SCAN", "program": "dft", "energy_above_hull_meV_per_atom": 66, "magnetic_order": "none"}, "notes_on_the_results": {"notes": ["By Löwdin's projections, Ge1's p orbital along the axis of Vzz holds 1.00 electrons, and the two across it 1.05 each on average; Ge2's p orbital along the axis of Vzz holds 0.98 electrons, and the two across it 1.07 each on average. These counts move charge from anions to cations, so they compare only between sites with like neighbours, and to about 0.03 electron. In our tests an imbalance of under 0.2 electron followed the gradient poorly.", "At Ta and W, a coarser mesh of k-points may change the gradient by up to a quarter, or by 0.04 × 10²¹ V/m² where it is small."]}, "run_times": {"this_property": ["r²SCAN single point with electric field gradients (9 atoms, 3,600 k-points): 31 s on 16 vCPUs (Intel Xeon).", "r²SCAN single point with electric field gradients (9 atoms, 1,539 k-points): 48 s on 4 vCPUs (Intel Xeon).", "r²SCAN single point (9 atoms, 735 k-points): 25 s on 4 vCPUs (Intel Xeon).", "Together these used 13 vCPU-minutes."]}}